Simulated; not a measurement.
{"formula": "Li3MnZr2Se6", "space_group": "C2/m", "property": "plasma frequency and Fermi velocity", "method": {"name": "r²SCAN", "program": "The DFT code and BoltzTraP2 26.3.1", "known_error": "In our tests on 28 metals, its plasma frequencies missed the measured ones by 13% in the median and were mostly too high, most of all in the magnets Fe and FeSn, at 1.7 and 2.6 times the measured."}, "notes": ["BoltzTraP2 interpolated the bands from 330 irreducible k-points. The sums over the Fermi surface are at 300 K, without spin–orbit coupling. The plasma frequency is Drude's, unscreened. All electrons are taken to have one mean free path λ, which isn't calculated. Correlations that make electrons heavier are left out.", "These are the figures of the magnetic order that is given, and can change much with that order.", "The remaining notes are on the crystal's structure and ground state.", "Without a U, r²SCAN can turn an insulating sulfide or selenide with moments into a metal, as r²SCAN did GaV₄S₈ in our tests, though most such metals had no gap in HSE06 either.", "r²SCAN can give a metal moments that are too large, or that the real one lacks, and can choose the wrong order."], "values": {"plasma_frequency_eV": 1.97, "rms_fermi_velocity_1e5_m_per_s": 3.47, "resistivity_times_mean_free_path_1e-16_ohm_m2": 45.1, "lowest_plasma_frequency_eV": 0.34, "highest_plasma_frequency_eV": 2.41, "resistivity_times_mean_free_path_along_best_axis_1e-16_ohm_m2": 30.1, "resistivity_times_mean_free_path_along_worst_axis_1e-16_ohm_m2": null}, "structure": {"cell": {"a": 6.628, "b": 11.468, "c": 6.826, "beta": 108.89}, "sites": [["Li", "2a", 0, 0, 0], ["Li", "4g", 0, 0.3312, 0], ["Mn", "2d", 0, 0.5, 0.5], ["Zr", "4h", 0, 0.1656, 0.5], ["Se", "4i", 0.2486, 0, 0.7464], ["Se", "8j", 0.2483, 0.3331, 0.7442]], "relaxed_in": "r²SCAN", "starting_structure": "a calculated one from the Alexandria database"}, "ground_state": {"method": "r²SCAN", "program": "dft", "energy_above_hull_meV_per_atom": 25, "magnetic_order": "antiferromagnetic"}, "notes_on_the_results": {"notes": ["The plasma frequency is 2.41 eV along b, 2.40 along a and 0.34 normal to the ab plane, with a root mean square of 1.97. On their own k-mesh, these sums have 0.25 states per eV and atom at the Fermi level.", "The resistivity times λ is 30.1 × 10⁻¹⁶ Ω m² along a, 30.5 along b and 1500 normal to the ab plane, with a harmonic mean of 45.1. A product of over 999 isn't given as a value, since it is only rough, and the k-mesh's noise can make it far too low.", "The remaining notes are on the crystal's structure and ground state.", "The ground state's Fermi level lies about 0.5 eV above a gap of about 0.7 eV, with 2 electrons between them for every 24 atoms."]}, "run_times": {"this_property": ["r²SCAN single point with band energies, 5 runs (24 atoms, 225 k-points, spin-polarised): from 76 s (bands at 47 k-points) to 7.3 min (bands at 320 k-points) on 16 vCPUs (Intel Xeon), summing to 19 min.", "BoltzTraP2, band interpolation and Boltzmann transport, 3 runs (24 atoms, 12 bands): from 2 s (47 irreducible k-points) to 5 s (330 irreducible k-points) on 4 vCPUs (AMD EPYC), summing to 9 s.", "Together these used 5.0 vCPU-hours."]}}